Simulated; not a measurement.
{"formula": "ScMgAgIn", "space_group": "F-43m", "property": "optical response and colour of a metal", "method": {"name": "r²SCAN", "program": "dft", "known_error": "In our tests on 21 metals, its reflectance near 633 nm missed the measured one by 4 percentage points in the median, but by 19 to 28 in copper, TiN and AuAl₂, and in an earlier test by 38 in VN."}, "notes": ["The spectrum is that of independent particles, without local fields or spin–orbit coupling. The free electrons' damping isn't calculated, but taken as 0.1 eV. The transitions between bands are smeared by 0.1 eV, and their lifetimes, which would smooth peaks and dips, are left out.", "A reflectance is a flat surface's at normal incidence, and the colour is that of its mirror reflection in daylight. They and ε are means over polarisations. The film is free-standing and has that mean ε, and the sunlight is AM1.5G. The sphere is far smaller than the wavelength, and a value for a range is a mean over photon energy. The dip is the lowest clear local minimum from 390 to 750 nm, and its place is only rough.", "r²SCAN puts the filled d bands of Ag too high, so any transitions from them begin too low, in a true metal by some tenths of an eV.", "The lowest plasmon is taken as the first energy at which ε₁ rises through zero with an ε₂ under 2, or under 5 if that zero is sharp. The strongest peak of energy loss can lie far higher. Over 8 eV ε₁ often grazes zero, so the plasmon can be many eV wide, and another zero could have counted. Its energy hasn't been tested against measurement."], "structure": {"cell": {"a": 6.879}, "sites": [["Sc", "4a", 0, 0, 0], ["Mg", "4b", 0.5, 0.5, 0.5], ["Ag", "4c", 0.25, 0.25, 0.25], ["In", "4d", 0.75, 0.75, 0.75]], "relaxed_in": "r²SCAN", "starting_structure": "a calculated one from the Open Quantum Materials Database"}, "values": {"unscreened_plasma_energy_of_free_electrons_eV": 5.05, "lowest_plasmon_eV": 11.68, "interband_onset_eV": null, "reflectance_percent": {"450 nm": 45, "550 nm": 42, "633 nm": 49, "650 nm": 50}, "permittivity_at_633_nm": {"ε1": -1.6, "ε2": 13}, "dip_in_reflectance": {"wavelength_nm": 510, "reflectance_percent": 35}, "interband_ε2": {"0.5 eV": 16, "0.75 eV": 18, "1 eV": 34, "1.25 eV": 32, "1.5 eV": 18, "2 eV": 13, "3 eV": 19, "5 eV": 8.5}, "plasmonic_quality_−ε1/ε2_at_633_nm": 0.13, "colour_CIELAB": {"L*": 71, "a*": 10, "b*": -1, "C*": 10}, "sunlight_absorbed_by_an_opaque_piece_percent": 43, "daylight_through_a_10_nm_film_percent": 38, "absorption_of_a_small_sphere_in_water_um2_per_um3": {"400 to 700 nm": 16, "700 to 1350 nm": 6.2}, "mean_interband_ε2_from_800_to_2500_nm": 25}, "ground_state": {"method": "r²SCAN", "program": "dft", "energy_above_hull_meV_per_atom": 35, "magnetic_order": "none"}, "notes_on_the_results": {"notes": ["The mean ε₁ first rises through zero at 0.86 eV, but with an ε₂ of 29 that is too damped to count as a plasmon. The lowest zero that is sharp, or has little loss, is the plasmon at 11.68 eV.", "Up to 8 eV, the mean ε₂ of the transitions between bands has local peaks of 36 at 1.1 eV and 21 at 3.1 eV. It is already over 1 at 0.3 eV, the lowest energy that is looked at, so no onset is given. A clear window, in which it stays under 1 just above the plasmon, is looked for only where the plasmon lies under 5 eV.", "Between 0.5 and 5 eV, a small sphere of it in water absorbs with its most prominent peak at 2.28 eV, where its cross-section for each volume is 20 μm² per μm³ and ε is 0.79 + 10i. By 5 eV that cross-section has risen further, to 62. The sphere's plasmon needs ε₁ near −3.5 and a small ε₂."]}, "run_times": {"this_property": ["r²SCAN single point with independent-particle optics (4 atoms, 9×9×9 k-mesh, 56 bands, k·p interpolation between the k-points): 28 s on 4 vCPUs (AMD EPYC)."]}}